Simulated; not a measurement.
{"formula": "Sc8Ru2Zn", "space_group": "Imm2", "property": "relaxed structure and formation energy", "method": {"name": "r²SCAN", "program": "dft", "known_error": "On alloys and other crystals with few anions or none in our tests, it missed measured formation enthalpies by 0.05 eV per atom and volumes by 1.5% on average. Its competing phases and elements may have used any of our builds. Put on one zero, their energies agreed within 0.13 meV per atom in nine of ten, but about one magnetic run in fifty ended in another state."}, "notes": ["A learned potential took the relaxation's first steps, and DFT finished it. No distortion of lower symmetry was looked for, except any that an order of spins or orbitals brings, so the crystal may be unstable against one.", "The hull is built from a list of measured and predicted phases of these elements, in the same method. Most of those were relaxed by a learned potential and then loosely by DFT, which in a few left the potential's cell as it was.", "In our tests the cohesive energies of 22 transition metals missed by 0.4 eV per atom on average, and a compound carries its elements' errors in proportion.", "The states at the Fermi level are averaged over about 0.1 eV.", "A label such as Sc1 counts that element's sites, in the structure's order.", "The formation energy is relative to hcp Sc (ferromagnetic in r²SCAN, unlike the real metal; the moments lower that metal by about 40 meV per Sc atom), hcp Ru and hcp Zn.", "Our list of phases has no other structure of this formula, so none was compared."], "structure": {"cell": {"a": 4.845, "b": 14.58, "c": 6.39}, "sites": [["Sc", "2a", 0, 0, 0], ["Sc", "2b", 0, 0.5, 0.2153], ["Sc", "4d", 0, 0.162, 0.6234], ["Sc", "4d", 0, 0.2095, 0.0902], ["Sc", "4d", 0, 0.3879, 0.7694], ["Ru", "4d", 0, 0.3289, 0.394], ["Zn", "2a", 0, 0, 0.4169]], "relaxed_in": "r²SCAN", "before_relaxation": {"source": "a calculated one from the Alexandria database", "space_group": "Imm2", "cell": {"a": 4.837, "b": 14.612, "c": 6.427}, "sites": [["Sc", "2a", 0, 0, 0], ["Sc", "2b", 0, 0.5, 0.2137], ["Sc", "4d", 0, 0.1622, 0.6243], ["Sc", "4d", 0, 0.2092, 0.0896], ["Sc", "4d", 0, 0.3883, 0.7719], ["Ru", "4d", 0, 0.3297, 0.3936], ["Zn", "2a", 0, 0, 0.4169]]}}, "values": {"formation_energy_eV_per_atom": -0.339, "energy_above_hull_meV_per_atom": 22, "cohesive_energy_eV_per_atom": 4.55, "band_gap_eV": 0.0, "states_at_fermi_level_per_eV_per_atom": 0.87, "unenhanced_sommerfeld_coefficient_mJ_per_K2_per_mol_of_atoms": 2.04, "density_g_per_cm3": 4.61, "volume_Å3_per_atom": 20.52, "magnetic_order": "none", "dimensions_of_bonding": 3, "is_polar": true, "nearest_neighbours_Å": {"Sc–Ru": 2.55, "Sc–Zn": 2.66}, "neighbours": {"Sc1": "1 Zn at 2.66 Å and 10 Sc at 3.03 to 3.39 Å", "Sc2": "2 Ru at 2.74 Å (131° apart), 8 Sc (2 at 3.03, 2 at 3.28 and 4 at 3.43 Å) and 2 Zn at 3.08 Å", "Sc3": "1 Zn at 2.71 Å, 3 Ru (1 at 2.84 and 2 at 2.98 Å) and 10 Sc at 3.06 to 3.48 Å", "Sc4": "3 Ru (1 at 2.61 and 2 at 2.78 Å) and 8 Sc at 3.03 to 3.48 Å", "Sc5": "1 Ru at 2.55 Å, 10 Sc at 3.03 to 3.42 Å and 2 Zn at 3.07 Å", "Ru": "8 Sc at 2.55 to 2.98 Å", "Zn": "9 Sc (3 at 2.66 to 2.71 and 6 at 3.07 to 3.08 Å)"}, "lowest_mixture_of_other_formulas": [{"formula": "Sc11Ru4", "space_group": "Fm-3m", "share_of_atoms": 0.682, "formation_energy_eV_per_atom": -0.411, "structure_is_from": "the Materials Project"}, {"formula": "Sc2Zn", "space_group": "Pnma", "share_of_atoms": 0.273, "formation_energy_eV_per_atom": -0.295, "structure_is_from": "OQMD"}, {"formula": "Sc", "share_of_atoms": 0.045}], "energy_above_that_mixture_meV_per_atom": 22}, "notes_on_the_results": {"notes": ["No lower state came from starting with parallel or opposed spins."]}, "run_times": {"relaxation_and_ground_state": ["The learned potential PET-MAD, first guess at the structure, which DFT may not use (11 atoms): 17 s on 4 vCPUs (AMD EPYC).", "r²SCAN single point, 16 runs (11 atoms): from 20 s (192 k-points, light settings) to 74 s (192 k-points, spin-polarised, light settings) on 4 vCPUs (AMD EPYC), summing to 12 min.", "r²SCAN single point, 5 runs: from 14 s (11 atoms, 432 k-points) to 60 s (22 atoms, 96 k-points, spin-polarised, light settings) on 16 vCPUs (AMD EPYC), summing to 2.9 min.", "r²SCAN relaxation (11 atoms, 200 k-points, 6 steps): 18 s on 16 vCPUs (AMD EPYC).", "r²SCAN single point with band energies (11 atoms, 192 k-points, bands at 171 k-points): 19 s on 16 vCPUs (AMD EPYC).", "Together these used 1.8 vCPU-hours."]}}